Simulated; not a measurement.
{"formula": "Ag3SbF8", "space_group": "C222", "property": "phonon spectrum", "method": {"name": "harmonic phonons by finite displacements in r²SCAN+rVV10", "program": "Our DFT code for the forces and phonopy 4.13 for the interpolation, with our own scripts for the force constants and sums", "known_error": "In our tests of r²SCAN, 11 of 136 crystals with a measured structure had an imaginary mode, and in 7 crystals whose lowest mode was at 20i to 73i cm⁻¹, VASP's lay within 9 cm⁻¹ of it."}, "notes": ["The force constants are from frozen waves at 6 distinct wavevectors, on a superlattice that is at least 9 Å across.", "The LO–TO splitting is from Born charges and ε∞ found by perturbation theory in our DFT code with r²SCAN.", "The optical frequencies at Γ are without the shift of the longitudinal modes.", "The zone's boundary is listed only where a wave doubles the cell.", "The dispersion's lines are in the reciprocal axes of the conventional cell, and run from Γ up to the wave that doubles the primitive cell. A point with * is interpolated, which is least sure for the lowest branches, and can make a real mode imaginary. At ζ = 0 the longitudinal modes have their shift for that direction. On a superlattice under 10 Å across, a low mode with * can be off by half or more, as one was in our test of HfVGe. A mode with * that lies below the lowest calculated one may be the interpolation's own error.", "A negative frequency is an imaginary one.", "Wavevectors q are in the reciprocal axes of the conventional cell. After ≡ comes the shortest equivalent one.", "The values leave out spin–orbit coupling.", "The remaining notes are on the crystal's structure and ground state.", "r²SCAN+rVV10 puts Cu's and Ag's filled d levels too high, so such a compound's gap is typically 1 to 2 eV too narrow, and can close."], "caution": "Some of these results are doubtful; see the notes after them.", "values": {"has_imaginary_modes": true, "most_imaginary_frequency_cm-1": -49, "most_imaginary_at": "q = (1, 0, 0) ≡ (0, 1, 0)", "highest_frequency_cm-1": 683, "optical_frequencies_at_gamma_cm-1": [-46, -29, -19, 38, 42, 47, 65, 71, 77, 106, 127, 130, 156, 161, 179, 202, 222, 233, 269, 271, 282, 289, 291, 294, 319, 375, 396, 538, 570, 607, 625, 637, 665], "highest_longitudinal_frequency_at_gamma_cm-1": 683, "frequencies_at_zone_boundary_cm-1": {"q = (1, 0, 0) ≡ (0, 1, 0)": [-49, -48, -34, -24, 20, 36, 57, 61, 62, 63, 76, 80, 90, 99, 139, 148, 158, 173, 186, 216, 259, 276, 277, 279, 282, 315, 321, 330, 372, 394, 543, 575, 612, 624, 630, 680], "q = (1, 0, 1/2) ≡ (0, 1, 1/2)": [-47, -34, -23, 16, 20, 22, 49, 58, 61, 62, 63, 76, 79, 129, 134, 139, 158, 173, 186, 216, 262, 270, 278, 280, 284, 311, 322, 330, 372, 394, 543, 575, 613, 625, 630, 680], "q = (0, 0, 1/2)": [-45, -25, -18, -16, -13, 39, 44, 45, 47, 60, 73, 82, 106, 112, 130, 165, 167, 179, 204, 222, 233, 268, 283, 290, 290, 293, 299, 321, 385, 396, 538, 570, 607, 625, 665, 668], "q = (1/2, 1/2, 1/2)": [-34, -22, -8, 14, 18, 42, 47, 59, 69, 73, 84, 97, 100, 122, 123, 143, 150, 186, 189, 220, 254, 265, 279, 296, 298, 303, 315, 335, 342, 402, 550, 567, 618, 624, 627, 678], "q = (1/2, 1/2, 0)": [-31, -24, -22, 23, 33, 37, 46, 59, 68, 74, 85, 99, 100, 120, 120, 143, 150, 185, 189, 220, 254, 263, 279, 295, 298, 304, 317, 334, 343, 402, 550, 567, 619, 622, 627, 678]}, "dispersion_cm-1": {"(ζ, 0, 0)": {"ζ = 0": [-35, -27, -19, 0, 0, 0, 42, 47, 47, 70, 71, 77, 107, 127, 130, 156, 161, 181, 202, 223, 241, 271, 282, 289, 291, 292, 308, 319, 375, 396, 538, 570, 625, 627, 637, 665], "ζ = 1/2*": [-39, -20, -15, 16, 32, 47, 52, 61, 61, 67, 75, 92, 104, 117, 132, 136, 153, 187, 189, 218, 264, 265, 278, 281, 307, 313, 313, 334, 343, 395, 550, 569, 619, 622, 632, 672], "ζ = 1": [-49, -48, -34, -24, 20, 36, 57, 61, 62, 63, 76, 80, 90, 99, 139, 148, 158, 173, 186, 216, 259, 276, 277, 279, 282, 315, 321, 330, 372, 394, 543, 575, 612, 624, 630, 680]}, "(0, ζ, 0)": {"ζ = 0": [-46, -29, 0, 0, 0, 12, 38, 45, 47, 65, 71, 77, 106, 127, 132, 156, 161, 179, 202, 223, 233, 269, 271, 289, 291, 294, 310, 319, 375, 414, 539, 570, 607, 625, 637, 683], "ζ = 1/2*": [-45, -29, -26, 10, 16, 33, 44, 49, 57, 70, 73, 74, 97, 113, 143, 149, 157, 180, 191, 219, 247, 262, 275, 282, 301, 303, 315, 317, 373, 409, 541, 572, 609, 629, 630, 681], "ζ = 11/12*": [-49, -46, -33, -24, 18, 37, 54, 61, 63, 63, 75, 80, 90, 100, 140, 148, 158, 174, 186, 216, 259, 274, 277, 277, 285, 315, 321, 329, 372, 395, 543, 575, 612, 624, 630, 680], "ζ = 1": [-49, -48, -34, -24, 20, 36, 57, 61, 62, 63, 76, 80, 90, 99, 139, 148, 158, 173, 186, 216, 259, 276, 277, 279, 282, 315, 321, 330, 372, 394, 543, 575, 612, 624, 630, 680]}, "(0, 0, ζ)": {"ζ = 0": [-46, -29, -19, 0, 0, 0, 38, 42, 57, 65, 71, 77, 106, 127, 130, 161, 166, 179, 204, 223, 233, 269, 282, 289, 291, 294, 299, 321, 385, 396, 538, 570, 607, 625, 665, 668], "ζ = 1/4*": [-46, -28, -18, -11, -9, 27, 40, 42, 54, 63, 72, 79, 106, 120, 130, 163, 167, 179, 204, 222, 233, 269, 283, 289, 290, 293, 299, 321, 385, 396, 538, 570, 607, 625, 665, 668], "ζ = 1/2": [-45, -25, -18, -16, -13, 39, 44, 45, 47, 60, 73, 82, 106, 112, 130, 165, 167, 179, 204, 222, 233, 268, 283, 290, 290, 293, 299, 321, 385, 396, 538, 570, 607, 625, 665, 668]}}, "density_of_states": {"bin_width_cm-1": 40, "percent_of_modes": [8, 14, 8, 8, 6, 3, 8, 13, 3, 3, 1, 0, 0, 3, 3, 8, 3, 0], "percent_imaginary": 8.7}, "mean_frequency_cm-1": null, "zero_point_energy_meV_per_atom": null, "vibrational_entropy_J_per_K_mol_atoms": null, "isochoric_heat_capacity_J_per_K_mol_atoms": null}, "structure": {"cell": {"a": 5.706, "b": 7.759, "c": 8.963}, "sites": [["Ag", "2a", 0, 0, 0], ["Ag", "4k", 0.25, 0.25, 0.8007], ["Sb", "2d", 0, 0, 0.5], ["F", "4g", 0, 0.2712, 0], ["F", "4h", 0, 0.2425, 0.5], ["F", "8l", 0.2308, -0.0045, 0.6535]], "relaxed_in": "r²SCAN+rVV10", "starting_structure": "a calculated one from the Alexandria database"}, "ground_state": {"method": "r²SCAN+rVV10", "program": "our DFT code", "energy_above_hull_meV_per_atom": 129, "magnetic_order": "none"}, "notes_on_the_results": {"notes": ["There are imaginary modes at 6 of the 6 wavevectors that were calculated. The lowest calculated mode is 49i cm⁻¹ at the zone-boundary point q = (1, 0, 0) ≡ (0, 1, 0). It has 61% of its kinetic energy on F and 39% on Ag. F moves furthest. So the crystal would distort at 0 K, unless zero-point motion prevents it. Heat can make such a structure stable, which harmonic phonons can't show.", "The sums over the modes don't count as values, since they need every mode to be real. With every imaginary mode, which is 8.7% of all, taken as a real one of the same size, the sums over the zone give a mean frequency of 237 cm⁻¹, a zero-point energy of 44.1 meV per atom, and at 298 K an entropy of 35.4 and a heat capacity of 21.4 J/(K·mol of atoms). The lowest gap in the spectrum runs from 205 to 216 cm⁻¹.", "The remaining notes are on the crystal's structure and ground state.", "The crystal's relaxation moved far from the starting structure.", "The crystal's strongest bonds, judged by their lengths, formed layers before its relaxation, and now form a three-dimensional network."]}, "run_times": {"this_property": ["Our DFT code, r²SCAN+rVV10 single point (12 atoms, 128 k-points): 20 s on 4 vCPUs (AMD EPYC).", "Our DFT code, r²SCAN+rVV10 single point, 90 runs: from 7 s (12 atoms, 128 k-points) to 29 s (24 atoms, 64 k-points) on 16 vCPUs, summing to 27 min.", "Our DFT code, r²SCAN DFPT permittivity and Born charges with their ground state (12 atoms, 96 k-points, further k-points of its own for the field's response): 27 s on 16 vCPUs (AMD EPYC).", "phonopy, phonon spectrum and thermal properties from given force constants (12 atoms): 5 s on 4 vCPUs (Intel Xeon).", "phonopy, phonon density of states from given force constants (12 atoms): 2 s on 4 vCPUs (Intel Xeon).", "phonopy, phonon dispersion from given force constants (12 atoms): 2 s on 4 vCPUs (Intel Xeon).", "Together these used 7.5 vCPU-hours."]}}